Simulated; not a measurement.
{"formula": "Hf2TaPt9", "space_group": "P4/mmm", "property": "relaxed structure and formation energy", "method": {"name": "r²SCAN", "program": "our DFT code", "known_error": "On alloys and other crystals with few anions or none in our tests, it missed measured formation enthalpies by 0.05 eV per atom and volumes by 1.5% on average. Its competing phases and elements may have used any of our builds. Put on one zero, their energies agreed within 0.13 meV per atom in nine of ten, but about one magnetic run in fifty ended in another state."}, "notes": ["A learned potential took the relaxation's first steps, and DFT finished it. No distortion of lower symmetry was looked for, except any that an order of spins or orbitals brings, so the crystal may be unstable against one.", "The values with spin–orbit coupling rest on a further run, with no atom moved. All the others leave it out. In our tests on six compounds, our DFT code and VASP differed by 0.01 eV per atom on average in the coupling's effect on the formation energy.", "The hull is built from a list of measured and predicted phases of these elements, in the same method. Most of those were relaxed by a learned potential and then loosely by DFT, which in a few left the potential's cell as it was.", "In our tests the cohesive energies of 22 transition metals missed by 0.4 eV per atom on average, and a compound carries its elements' errors in proportion.", "The states at the Fermi level are averaged over about 0.1 eV.", "A label such as Pt1 counts that element's sites, in the structure's order.", "The formation energy is relative to hcp Hf, bcc Ta and fcc Pt.", "Our list of phases has no other structure of this formula, so none was compared."], "values": {"formation_energy_eV_per_atom": -0.946, "energy_above_hull_meV_per_atom": 76, "cohesive_energy_eV_per_atom": 6.93, "band_gap_eV": 0.0, "states_at_fermi_level_per_eV_per_atom": 0.54, "unenhanced_sommerfeld_coefficient_mJ_per_K2_per_mol_of_atoms": 1.28, "density_g_per_cm3": 19.91, "volume_Å3_per_atom": 15.94, "magnetic_order": "none", "formation_energy_with_spin_orbit_eV_per_atom": -0.927, "band_gap_with_spin_orbit_eV": 0.0, "states_at_fermi_level_with_spin_orbit_per_eV_per_atom": 0.52, "dimensions_of_bonding": 3, "is_polar": false, "nearest_neighbours_Å": {"Pt–Pt": 2.8, "Ta–Pt": 2.8, "Hf–Pt": 2.82}, "neighbours": {"Hf": "12 Pt (8 at 2.82 and 4 at 2.86 Å) [cuboctahedron]", "Ta": "12 Pt (8 at 2.80 and 4 at 2.82 Å) [cuboctahedron]", "Pt1": "8 Pt at 2.80 Å and 4 Ta at 2.82 Å [cuboctahedron]", "Pt2": "8 Pt (4 at 2.82 and 4 at 2.84 Å) and 4 Hf at 2.82 Å [cuboctahedron]", "Pt3": "4 Hf at 2.82 Å and 8 Pt at 2.84 Å [cuboctahedron]", "Pt4": "2 Ta at 2.80 Å, 8 Pt (2 at 2.80, 4 at 2.82 and 2 at 2.84 Å) and 2 Hf at 2.86 Å [cuboctahedron]"}, "shortest_distances_of_other_pairs_Å": {"Hf–Hf": 3.99, "Ta–Ta": 3.99}, "lowest_mixture_of_other_formulas": [{"formula": "HfPt3", "space_group": "P6_3/mmc", "share_of_atoms": 0.667, "formation_energy_eV_per_atom": -1.15, "structure_is_from": "the Materials Project"}, {"formula": "TaPt3", "space_group": "P2_1/m", "share_of_atoms": 0.333, "formation_energy_eV_per_atom": -0.769, "structure_is_from": "the Materials Project"}], "energy_above_that_mixture_meV_per_atom": 76}, "structure": {"cell": {"a": 3.99, "c": 12.018}, "sites": [["Hf", "2g", 0, 0, 0.3336], ["Ta", "1a", 0, 0, 0], ["Pt", "1c", 0.5, 0.5, 0], ["Pt", "2e", 0, 0.5, 0.5], ["Pt", "2h", 0.5, 0.5, 0.3315], ["Pt", "4i", 0, 0.5, 0.1632]], "relaxed_in": "r²SCAN", "before_relaxation": {"source": "a calculated one from the Alexandria database", "space_group": "P4/mmm", "cell": {"a": 4.018, "c": 12.088}, "sites": [["Hf", "2g", 0, 0, 0.3336], ["Ta", "1a", 0, 0, 0], ["Pt", "1c", 0.5, 0.5, 0], ["Pt", "2e", 0, 0.5, 0.5], ["Pt", "2h", 0.5, 0.5, 0.3318], ["Pt", "4i", 0, 0.5, 0.1636]]}}, "notes_on_the_results": {"notes": ["No lower state came from starting with parallel or opposed spins."]}, "run_times": {"relaxation_and_ground_state": ["The learned potential PET-MAD, first guess at the structure, which DFT may not use (12 atoms): 23 s on 4 vCPUs (AMD EPYC).", "Our DFT code, r²SCAN single point, 9 runs (12 atoms): from 12 s (50 k-points, spin-polarised) to 53 s (243 k-points, spin-polarised, light settings) on 4 vCPUs (Intel Xeon), summing to 4.6 min.", "Our DFT code, r²SCAN single point, 3 runs (24 atoms, spin-polarised, light settings): from 22 s (100 k-points) to 31 s (98 k-points) on 16 vCPUs (Intel Xeon), summing to 82 s.", "Our DFT code, r²SCAN relaxation (12 atoms, 196 k-points, 5 steps): 13 s on 16 vCPUs (Intel Xeon).", "Our DFT code, r²SCAN single point with band energies (12 atoms, 256 k-points, bands at 126 k-points): 27 s on 16 vCPUs (AMD EPYC).", "Our DFT code, r²SCAN single point with density of states (12 atoms, 150 k-points, 1,200-point k-mesh for the density of states): 18 s on 16 vCPUs (Intel Xeon).", "Our DFT code, r²SCAN+SOC single point with density of states (12 atoms, 150 k-points, 1,200-point k-mesh for the density of states): 58 s on 16 vCPUs (Intel Xeon).", "Together these used 73 vCPU-minutes."]}}